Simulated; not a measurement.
{"formula": "KV5Se8", "space_group": "Cm", "property": "electric field gradients and quadrupole couplings", "method": {"name": "r²SCAN", "program": "dft", "known_error": "In our tests on 74 crystals, none a known magnet or with a U, 83 quadrupole couplings lay typically 10% from the measured ones, but small ones can be far off, and in four salts with nearly degenerate d orbitals Fe's Mössbauer splittings were mostly 1.6 to 3 times too large."}, "notes": ["The gradients are for atoms at rest. Vzz is the tensor's principal value of largest size. A coupling is the size of eQVzz/h, for the isotope's tabulated quadrupole moment Q (Stone, IAEA, INDC(NDS)-0833, 2021). A site's number counts its element's sites in the structure's order.", "The gradients are those of the magnetic state, whose order, uneven filling of the orbitals or slight distortion can give a site a gradient or an asymmetry that the structure's symmetry forbids. Where it makes a site's atoms differ, the largest is given. An NQR line leaves out the hyperfine field of that order, which would split it.", "The remaining notes are on the crystal's structure and ground state.", "r²SCAN can choose the wrong magnetic order, or give one to a crystal that really has none."], "caution": "Some of these results are doubtful; see the notes after them.", "structure": {"cell": {"a": 18.821, "b": 3.675, "c": 8.963, "beta": 105.25}, "sites": [["K", "2a", 0, 0, 0], ["V", "2a", 0.1523, 0, 0.4875], ["V", "2a", 0.2192, 0, 0.8636], ["V", "2a", 0.5132, 0, 0.5004], ["V", "2a", 0.7951, 0, 0.1615], ["V", "2a", 0.8468, 0, 0.5268], ["Se", "2a", 0.0799, 0, 0.6773], ["Se", "2a", 0.2631, 0, 0.3493], ["Se", "2a", 0.3443, 0, 0.0199], ["Se", "2a", 0.4224, 0, 0.6832], ["Se", "2a", 0.5884, 0, 0.3127], ["Se", "2a", 0.6689, 0, 0.999], ["Se", "2a", 0.7409, 0, 0.6658], ["Se", "2a", 0.9305, 0, 0.3495]], "relaxed_in": "r²SCAN", "starting_structure": "a calculated one from the Materials Project"}, "values": {"sites": {"K": {"Vzz_1e21_V_per_m2": -1.42, "asymmetry": 0.96, "isotope": "39K", "quadrupole_coupling_size_MHz": 2.06, "highest_NQR_line_MHz": 1.18}, "V1": {"Vzz_1e21_V_per_m2": 2.52, "asymmetry": 0.52, "Vzz_axis": "towards a neighbouring Se", "isotope": "51V", "quadrupole_coupling_size_MHz": 3.17, "highest_NQR_line_MHz": 0.659}, "V2": {"Vzz_1e21_V_per_m2": 3.27, "asymmetry": 0.46, "Vzz_axis": "at 21° to its shortest bond (to Se)", "isotope": "51V", "quadrupole_coupling_size_MHz": 4.12, "highest_NQR_line_MHz": 0.863}, "V3": {"Vzz_1e21_V_per_m2": 2.24, "asymmetry": 0.57, "Vzz_axis": "towards a neighbouring Se", "isotope": "51V", "quadrupole_coupling_size_MHz": 2.82, "highest_NQR_line_MHz": 0.583}, "V4": {"Vzz_1e21_V_per_m2": 2.46, "asymmetry": 0.25, "Vzz_axis": "at 30° to its shortest bond (to Se)", "isotope": "51V", "quadrupole_coupling_size_MHz": 3.09, "highest_NQR_line_MHz": 0.658}, "V5": {"Vzz_1e21_V_per_m2": -5.92, "asymmetry": 0.58, "Vzz_axis": "at 27° to its shortest bond (to Se)", "isotope": "51V", "quadrupole_coupling_size_MHz": 7.45, "highest_NQR_line_MHz": 1.54}, "Se1": {"Vzz_1e21_V_per_m2": 6.37, "asymmetry": 0.81}, "Se2": {"Vzz_1e21_V_per_m2": -4.96, "asymmetry": 0.45}, "Se3": {"Vzz_1e21_V_per_m2": -6.51, "asymmetry": 0.02}, "Se4": {"Vzz_1e21_V_per_m2": -4.55, "asymmetry": 0.32}, "Se5": {"Vzz_1e21_V_per_m2": -5.63, "asymmetry": 0.4}, "Se6": {"Vzz_1e21_V_per_m2": -6.71, "asymmetry": 0.15}, "Se7": {"Vzz_1e21_V_per_m2": -4.51, "asymmetry": 0.87}, "Se8": {"Vzz_1e21_V_per_m2": 8.85, "asymmetry": 0.38}}}, "ground_state": {"method": "r²SCAN", "program": "dft", "energy_above_hull_meV_per_atom": 0, "magnetic_order": "ferromagnetic", "kind_of_order_is_decided_in_this_method": false}, "notes_on_the_results": {"notes": ["By Löwdin's projections, V1's d orbitals hold 3.73 electrons, and dxy + dx²−y² − (dxz + dyz)/2 − dz² is +0.18, with z along the axis of Vzz; V2's d orbitals hold 3.73 electrons, and dxy + dx²−y² − (dxz + dyz)/2 − dz² is +0.22, with z along the axis of Vzz; V5's d orbitals hold 3.67 electrons, and dxy + dx²−y² − (dxz + dyz)/2 − dz² is −0.39, with z along the axis of Vzz. These counts move charge from anions to cations, so they compare only between sites with like neighbours, and to about 0.03 electron. A positive imbalance makes Vzz more positive, but uneven p orbitals, which aren't counted, often outweigh it.", "Where the asymmetry is near 1, Vzz's sign and axis say little.", "The remaining notes are on the crystal's structure and ground state.", "The crystal's relaxation began in space group C2/m with 14 atoms in the primitive cell, and didn't keep that symmetry.", "The magnetic order is undecided, since an order that lay near or below parallel spins in rougher runs has no final run on this structure.", "Calculated moments can open a gap as narrow as this crystal's in one that is really a metal, as r²SCAN's do in TaSe₂, though a real gap may also be wider."]}, "run_times": {"this_property": ["r²SCAN single point with electric field gradients (14 atoms, 432 k-points, spin-polarised): 2.5 min on 16 vCPUs (AMD EPYC).", "r²SCAN single point (14 atoms, 432 k-points, spin-polarised): 3.5 min on 16 vCPUs (AMD EPYC).", "Together these used 95 vCPU-minutes."]}}